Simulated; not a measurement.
{"formula": "Cu2As2O7", "space_group": "C2/c", "property": "refractive index and optical absorption", "method": {"name": "r²SCAN by independent particles, moved to HSE06's gap, without excitons, local fields, phonons or spin–orbit coupling", "program": "dft", "known_error": "We have no test on magnets, and in our tests on 54 other crystals with direct gaps over 1.2 eV, it missed the refractive index measured below the gap by 3% on average."}, "notes": ["The onsets share the error of HSE06's gap. In our tests on nine magnetic oxides of copper, HSE06's gap was always wider than the measured one, by 1.4 eV on average.", "The remaining notes are on the crystal's structure and ground state.", "r²SCAN can choose the wrong magnetic order, or give one to a crystal that really has none."], "caution": "Some of these results are doubtful; see the notes after them.", "values": {"refractive_index_at_long_wavelengths": 1.82, "electronic_permittivity": 3.33, "refractive_index_at_589_nm": 1.86, "refractive_index_at_589_nm_by_polarisation": {"at 28° from a": 1.74, "at 50° from c": 1.89, "along b": 1.95}, "birefringence_at_long_wavelengths": 0.18, "birefringence_at_589_nm": 0.205, "abbe_number": 30, "onset_of_direct_absorption_at_1_per_μm_eV": 4.31, "onset_above_band_gap_eV": 0.12, "onset_of_direct_absorption_at_10_per_μm_eV": 4.55, "direct_absorption_at_589_nm_per_μm": 0, "efficiency_of_an_ideal_solar_cell_0.5_μm_thick_by_direct_absorption_percent": 0.0}, "structure": {"cell": {"a": 7.385, "b": 8.224, "c": 9.829, "beta": 112.04}, "sites": [["Cu", "8f", 0.0333, 0.1836, 0.49], ["As", "8f", 0.1945, 0.4854, 0.7062], ["O", "4e", 0, 0.5849, 0.25], ["O", "8f", 0.1136, -0.0001, 0.6306], ["O", "8f", 0.1575, 0.3413, 0.1151], ["O", "8f", 0.2322, 0.3312, 0.6086]], "relaxed_in": "r²SCAN", "starting_structure": "a measured one from the Crystallography Open Database"}, "ground_state": {"method": "r²SCAN", "program": "dft", "energy_above_hull_meV_per_atom": 1, "magnetic_order": "antiferromagnetic"}, "notes_on_the_results": {"notes": ["Every transition is moved up by 2.83 eV, which makes the least direct gap 4.24 eV, as in HSE06. The band gap in HSE06 is 4.20 eV, and without phonons nothing is absorbed between the two.", "The transition across r²SCAN's least direct gap is forbidden or nearly so: its Kane energy 2|p|²/m is under 0.01 eV. The first transition at that point whose mean Kane energy is 1 eV or more lies 2.65 eV higher.", "Some polarisation reaches 1 per μm at 4.29 eV, and at 4.42 eV all of them do, a spread of 0.13 eV. The first polarisation lies at 4° from a and the last perpendicular to the ab plane, 86° apart.", "Up to 11 eV, the mean ε₂, smoothed, has peaks of 2.5 at 4.8 eV and 2.2 at 7.3 eV.", "The shift exceeds the gap that it corrects, so the strength of the absorption near the edge is uncertain. Where that absorption is strong, the index is uncertain too, even at long wavelengths. In a magnet one shift for all transitions is crude, and those within an ion's own shell, which colour many such crystals, are missing. Local fields, which are strong in a molecule or a molecular ion, would lower the index most along its bonds, and can halve the birefringence.", "The remaining notes are on the crystal's structure and ground state.", "Without a U, the gap in r²SCAN of a compound with moments on an open d shell can be several times too narrow."]}, "run_times": {"this_property": ["HSE06 single point (44 atoms, 20 k-points, spin-polarised): 85 s on 32 vCPUs (Intel Xeon).", "r²SCAN single point with independent-particle optics, 2 runs (44 atoms, 72 k-points, spin-polarised): 59 s (1 k-point for the optics, 55 empty bands) and 49 min (123 empty bands) on 16 vCPUs (AMD EPYC).", "Together these used 14 vCPU-hours."]}}